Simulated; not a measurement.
{"formula": "AcBr2F", "space_group": "R3m", "property": "relaxed structure and formation energy", "method": {"name": "r²SCAN+rVV10", "program": "dft", "known_error": "On layered crystals in our tests, it missed measured formation enthalpies by 0.08 eV per atom and volumes by 1.9% on average."}, "notes": ["The values with spin–orbit coupling rest on a further run, with no atom moved. All the others leave it out.", "The hull is built from a list of measured and predicted phases of these elements, in the same method. Most of those were relaxed by a learned potential and then loosely by DFT, which in a few left the potential's cell as it was.", "A label such as Br1 counts that element's sites, in the structure's order.", "The formation energy is relative to fcc Ac, solid Br₂ and F₂ molecules.", "Actinium has no stable isotope, so this crystal is radioactive.", "The gap of a halide in r²SCAN+rVV10 is typically 25 to 35% too narrow, by our tests.", "With spin–orbit coupling a gap in r²SCAN+rVV10 is usually too narrow, so it needn't be nearer the real one than the gap without."], "values": {"formation_energy_eV_per_atom": -3.13, "energy_above_hull_meV_per_atom": 14, "cohesive_energy_eV_per_atom": 5.05, "band_gap_eV": 4.67, "gap_is_direct": false, "least_direct_gap_eV": 4.91, "density_g_per_cm3": 5.86, "volume_Å3_per_atom": 28.77, "magnetic_order": "none", "formation_energy_with_spin_orbit_eV_per_atom": -3.123, "band_gap_with_spin_orbit_eV": 4.56, "least_direct_gap_with_spin_orbit_eV": 4.79, "dimensions_of_bonding": 2, "is_polar": true, "nearest_neighbours_Å": {"Ac–F": 2.52, "Ac–Br": 3.21}, "neighbours": {"Ac": "3 F at 2.52 Å and 6 Br at 3.21 Å", "Br1": "3 Ac at 3.21 Å", "Br2": "3 Ac at 3.21 Å", "F": "3 Ac at 2.52 Å"}, "lowest_mixture_of_other_formulas": [{"formula": "AcBr3", "space_group": "P6_3/m", "share_of_atoms": 0.5, "formation_energy_eV_per_atom": -2.394, "structure_is_from": "the Materials Project"}, {"formula": "AcBrF2", "space_group": "R-3m", "share_of_atoms": 0.5, "formation_energy_eV_per_atom": -3.894, "structure_is_from": "our own calculations"}], "energy_above_that_mixture_meV_per_atom": 14}, "structure": {"cell": {"a": 4.359, "c": 20.983}, "sites": [["Ac", "3a", 0, 0, 0], ["Br", "3a", 0, 0, 0.2384], ["Br", "3a", 0, 0, 0.428], ["F", "3a", 0, 0, 0.6665]], "relaxed_in": "r²SCAN+rVV10", "before_relaxation": {"source": "a calculated one from the Alexandria database", "space_group": "Cm", "cell": {"a": 7.623, "b": 4.4, "c": 7.975, "beta": 107.58}, "sites": [["Ac", "2a", 0, 0, 0], ["Br", "2a", 0.2504, 0, 0.7375], ["Br", "2a", 0.4161, 0, 0.2623], ["F", "2a", 0.6666, 0, 0.9999]]}}, "notes_on_the_results": {"notes": ["DFT reaches this structure both by itself and after a learned potential has taken the relaxation's first steps. No distortion of lower symmetry was looked for, except any that an order of spins or orbitals brings, so the crystal may be unstable against one.", "The crystal's relaxation began in space group Cm with 4 atoms in the primitive cell, and ended within 0.03 Å of the higher symmetry of space group R3m.", "Through its 6 Br and 3 F, Ac shares faces with 6 Ac.", "The strongest bonds, judged by their lengths, form layers, and the shortest contact between those is Br–Br at 3.93 Å.", "No other structure of this formula was found to lie lower.", "No moments survive from a start with parallel spins.", "The band gap is indirect, from Γ to the zone-boundary point k = (0, 0, 1.5). The least direct gap lies at Γ. Here k is in the reciprocal axes of the conventional cell."]}, "run_times": {"relaxation_and_ground_state": ["The learned potential PET-MAD, first guess at the structure, which DFT may not use (4 atoms): 16 s on 4 vCPUs (AMD EPYC).", "r²SCAN+rVV10 single point, 3 runs (4 atoms): from 14 s (64 k-points) to 27 s (81 k-points, spin-polarised) on 4 vCPUs, summing to 65 s.", "r²SCAN+rVV10 relaxation, 3 runs (4 atoms): from 42 s (64 k-points, 4 steps) to 98 s (81 k-points, 11 steps) on 4 vCPUs, summing to 3.8 min.", "r²SCAN+rVV10 relaxation (4 atoms, 375 k-points, 2 steps): 15 s on 16 vCPUs (AMD EPYC).", "r²SCAN+rVV10 single point with band energies, 2 runs (4 atoms, 81 k-points): 16 s (bands at 21 k-points) and 24 s (bands at 161 k-points) on 4 vCPUs.", "r²SCAN+rVV10+SOC single point with band energies (4 atoms, 64 k-points, bands at 12 k-points): 45 s on 4 vCPUs (Intel Xeon).", "r²SCAN+rVV10+SOC single point with band energies (4 atoms, 64 k-points, with a search for the band edges over many further k-points): 23 s on 16 vCPUs (AMD EPYC).", "Together these used 36 vCPU-minutes."]}}